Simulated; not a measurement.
{"formula": "C14H26Cl4Hg2N2O4P2S2", "space_group": "P-1", "property": "refractive index and optical absorption", "method": {"name": "r²SCAN+rVV10 by independent particles, moved to HSE06's gap, without excitons, local fields, phonons or spin–orbit coupling", "program": "dft", "known_error": "In our tests on 54 crystals with direct gaps over 1.2 eV, it missed the refractive index measured below the gap by 3% on average, while Abbe numbers were about a quarter too high, and absorption near the edge was often only half the measured."}, "notes": ["Local fields would lower the index and the absorption most for light polarised perpendicular to its chains. If p, d or f levels of Hg form a band edge, spin–orbit coupling mixes them, which can brighten a weak or forbidden transition, though not one that parity forbids, and can shrink the spread between polarisations.", "The onsets share the error of HSE06's gap. In our tests on 150 semiconductors to which it gave 1 to 4 eV, HSE06 missed the measured gap by 0.3 eV on average, and was up to about 1 eV too narrow in ionic ones.", "Coordinates of k are in the reciprocal axes of the conventional cell.", "The remaining notes are on the crystal's structure and ground state.", "The gap in r²SCAN+rVV10 is typically 20 to 30% too narrow, by our tests."], "caution": "Some of these results are doubtful; see the notes after them.", "structure": {"cell": {"a": 7.448, "b": 7.387, "c": 12.614, "alpha": 100.97, "beta": 102.84, "gamma": 102.72}, "sites": [["N", "2i", 0.25, 0.3829, 0.2819], ["H", "2i", 0.0484, 0.8662, 0.5379], ["H", "2i", 0.0654, 0.8256, 0.1898], ["H", "2i", 0.0281, 0.9373, 0.7364], ["H", "2i", 0.1578, 0.4834, 0.4782], ["H", "2i", 0.2145, 0.0882, 0.6183], ["H", "2i", 0.2506, 0.7089, 0.2008], ["H", "2i", 0.2038, 0.9936, 0.3971], ["H", "2i", 0.2942, 0.8806, 0.5869], ["H", "2i", 0.3045, 0.3182, 0.222], ["H", "2i", 0.2753, 0.9535, 0.7856], ["H", "2i", 0.3761, 0.0395, 0.3217], ["H", "2i", 0.3833, 0.8697, 0.4036], ["H", "2i", 0.3818, 0.5792, 0.6663], ["Hg", "2i", 0.3784, 0.7015, 0.9734], ["C", "2i", 0.1636, 0.7744, 0.2471], ["C", "2i", 0.1475, 0.8902, 0.7152], ["C", "2i", 0.1774, 0.933, 0.6077], ["C", "2i", 0.2886, 0.9285, 0.3491], ["C", "2i", 0.3073, 0.4906, 0.4867], ["C", "2i", 0.3727, 0.4445, 0.3923], ["C", "2i", 0.4338, 0.5451, 0.5934], ["P", "2i", 0.038, 0.4132, 0.2381], ["O", "2i", 0.0426, 0.6273, 0.2839], ["O", "2i", 0.1033, 0.6812, 0.6997], ["S", "2i", 0.0354, 0.6898, 0.9275], ["Cl", "2i", 0.3982, 0.104, 0.1127], ["Cl", "2i", 0.4203, 0.357, 0.8556]], "relaxed_in": "r²SCAN+rVV10", "starting_structure": "a measured one from the Crystallography Open Database"}, "values": {"refractive_index_at_long_wavelengths": 1.77, "electronic_permittivity": 3.15, "refractive_index_at_589_nm": 1.82, "refractive_index_at_589_nm_by_polarisation": {"at 14° from b": 1.71, "at 39° from a": 1.82, "at 51° from a": 1.92}, "birefringence_at_long_wavelengths": 0.174, "birefringence_at_589_nm": 0.205, "abbe_number": 24, "onset_of_direct_absorption_at_1_per_μm_eV": 3.58, "onset_above_band_gap_eV": 0.25, "onset_of_direct_absorption_at_10_per_μm_eV": 4.66, "direct_absorption_at_589_nm_per_μm": 0, "efficiency_of_an_ideal_solar_cell_0.5_μm_thick_by_direct_absorption_percent": 1.1}, "ground_state": {"method": "r²SCAN+rVV10", "program": "dft", "energy_above_hull_meV_per_atom": 142, "magnetic_order": "none"}, "notes_on_the_results": {"notes": ["Every transition is moved up by 0.81 eV, which makes the least direct gap 3.32 eV, as in HSE06. That is also its band gap.", "The transition across r²SCAN+rVV10's least direct gap, at the zone-boundary point k = (0, 0, 0.5), is weak: its Kane energy 2|p|²/m is 0.10 eV, as a mean over polarisations. The first transition at that point whose mean Kane energy is 1 eV or more lies 1.21 eV higher.", "Some polarisation reaches 1 per μm at 3.36 eV, but from 3.92 to 4.31 eV none does, and only at 4.63 eV do they all. The first polarisation lies nearly perpendicular to the bc plane and the last at 47° from c, 77° apart. In between, the strongest absorption falls back to 0.00 per μm, at 4.06 eV.", "Up to 10 eV, the mean ε₂, smoothed, has 5 peaks, of which the lowest in energy and the most prominent are 0.13 at 3.7 eV, 4.3 at 5.1 eV, 2.6 at 6.2 eV and 2.5 at 8.8 eV.", "A weaker band lies below the main absorption, and the onset at 1 per μm may be either's.", "The remaining notes are on the crystal's structure and ground state.", "Its volume ends 5% smaller than in the measured structure from which it began. The calculation leaves out thermal and zero-point expansion."]}, "run_times": {"this_property": ["HSE06 single point with band energies (56 atoms, 18 k-points, bands at 6 k-points): 49 s on 32 vCPUs (AMD EPYC).", "r²SCAN+rVV10 single point with independent-particle optics, 2 runs (56 atoms, 36 k-points): 55 s (1 k-point for the optics, 82 empty bands) and 21 min (147 empty bands) on 16 vCPUs (AMD EPYC).", "Together these used 6.2 vCPU-hours."]}}